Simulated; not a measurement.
{"formula": "GdP5", "space_group": "P2_1/m", "property": "surface energy and band edges", "of": {"face": "(0 1 0)", "terminations": ["GdP, with P at 1.50 Å beneath it as cut", "P, with P at 0.58 Å, P at 1.15 Å and P at 1.73 Å beneath it as cut"]}, "method": {"name": "r²SCAN on a slab, with HSE06 for the band edges that are marked so", "program": "dft", "known_error": "Magnets with a gap are untested, and on ten faces of other crystals ionisation energies were on average 0.8 eV too low in r²SCAN and 0.4 eV off in HSE06, and up to 1.7 and 1.1 too low."}, "notes": ["The slab was started in the crystal's magnetic order, and no other was tried at the face.", "The moments are sizes, for each element's outermost atoms, however deep those lie. Each is within a sphere whose radius is about 0.4 of its atom's shortest bond, so a change in that bond at the face changes the value by that alone.", "The cut breaks 11.4 Gd–P (2.97 to 3.03 Å) and 3.8 P–P (2.21 Å) bonds per nm², for the two new faces together.", "The slab's two sides differ, so its energy and stress are their means, and any pair of numbers is in the order of the terminations.", "The slab's atoms weren't shaken in DFT, so any distortion that orders the orbitals at the face may have been missed. In our tests with a U on six faces whose ions have a choice of orbitals, shaking lowered two surface energies, by 12 and 23%.", "The slab is bare and stoichiometric. A learned potential (PET-OMat, with Tb for Gd) chose its cut and starting positions, from which r²SCAN relaxed it, with its middle held. A reconstruction may have been missed.", "The remaining notes are on the crystal's structure and ground state.", "r²SCAN can choose the wrong magnetic order, or give one to a crystal that really has none."], "caution": "The crystal's structure or ground state is in some doubt; see the notes after the results.", "structure": {"cell": {"a": 4.987, "b": 9.468, "c": 5.395, "beta": 102.36}, "sites": [["Gd", "2e", 0.0059, 0.25, 0.3493], ["P", "2e", 0.2844, 0.25, 0.898], ["P", "4f", 0.2897, 0.5298, 0.4025], ["P", "4f", 0.3844, 0.5914, 0.0454]], "relaxed_in": "r²SCAN", "starting_structure": "a measured one from the Crystallography Open Database", "slab": {"atoms": 72, "thickness_A": 28.4, "surface_cell": {"a": 5.39, "b": 9.97, "gamma": 77.6}}}, "values": {"mean_surface_energy_J_per_m2": 0.94, "ionisation_energy_eV": [4.34, 5.3], "electron_affinity_eV": [4.07, 5.03], "ionisation_energy_hse06_eV": [4.59, 5.48], "electron_affinity_hse06_eV": [3.96, 4.85], "mean_tensile_surface_stress_averaged_over_directions_N_per_m": 1.2, "outer_atoms_move_out_from_slab_middle_A": [{"Gd": -0.51, "P": 0.1}, {"P": 0.06}], "moment_within_spheres_of_topmost_atoms_μB": [{"Gd": 7.0}, {"Gd": 7.03}], "their_moment_within_spheres_in_the_crystal_μB": [{"Gd": 7.04}, {"Gd": 7.04}]}, "ground_state": {"method": "r²SCAN", "program": "dft", "energy_above_hull_meV_per_atom": 0, "magnetic_order": "antiferromagnetic"}, "notes_on_the_results": {"notes": ["Another cut of this face gives 0.92 J/m².", "The remaining notes are on the crystal's structure and ground state.", "In r²SCAN, a gap as narrow as this crystal's is often half the real one, or less."]}, "run_times": {"this_property": ["The learned potential PET-OMat, first guess at the structure, which DFT may not use (24 atoms): 9 s on 4 vCPUs (AMD EPYC).", "The learned potential PET-OMat, screening and relaxations of candidate slabs, 3 runs (at most 96 atoms): from 1.7 min (1 face) to 5.9 min (14 faces) on 16 vCPUs (Intel Xeon), summing to 9.3 min.", "r²SCAN relaxation in a fixed cell, 11 runs (spin-polarised, cell with vacuum): from 37 s (72 atoms, 15 k-points, 2 steps) to 6.4 min (120 atoms, 12 k-points, 6 steps) on 16 vCPUs, summing to 33 min.", "r²SCAN single point, 20 runs (spin-polarised): from 7 s (24 atoms, 81 k-points) to 8.6 min (120 atoms, 30 k-points, cell with vacuum) on 16 vCPUs, summing to 29 min.", "r²SCAN single point with band energies, 5 runs (spin-polarised): from 11 s (24 atoms, 45 k-points, bands at 1 k-point) to 6.3 min (72 atoms, 18 k-points, bands at 22 k-points, cell with vacuum) on 16 vCPUs, summing to 18 min.", "r²SCAN single point with band energies (24 atoms, 16 k-points, bands at 1 k-point, spin-polarised): 17 s on 4 vCPUs (Intel Xeon).", "HSE06 single point with band energies, 2 runs (24 atoms, 16 k-points, bands at 2 k-points, spin-polarised): 22 to 70 s each on 16 vCPUs.", "PBEsol+U single point, 2 runs (24 atoms, 6 k-points, spin-polarised): 10 s each on 4 vCPUs (AMD EPYC).", "PBEsol+U search for the lowest filling of the orbitals (24 atoms, 6 k-points, spin-polarised, light settings): 33 s on 4 vCPUs (AMD EPYC).", "HSE06 single point with band energies (24 atoms, 16 k-points, bands at 5 k-points, spin-polarised): 49 s on 16 vCPUs (AMD EPYC).", "HSE06 single point, 4 runs (spin-polarised, cell with vacuum): from 1.7 min (48 atoms, 6 k-points) to 22 min (72 atoms, 4 k-points) on 16 vCPUs, summing to 28 min.", "HSE06 single point (72 atoms, 6 k-points, spin-polarised, cell with vacuum): 7.0 min on 32 vCPUs (Intel Xeon).", "Together these used 36 vCPU-hours.", "These runs were for 5 cuts of its faces together."]}}